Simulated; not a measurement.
{"formula": "Ba3P2S8", "space_group": "P2_1/c", "property": "electric field gradients and quadrupole couplings", "method": {"name": "r²SCAN+rVV10", "program": "dft", "known_error": "In our tests on 74 crystals, 83 quadrupole couplings of various elements lay typically 10% from the measured ones, and within 25% four times in five, though small ones can be far off."}, "notes": ["The gradients are for atoms at rest. Vzz is the tensor's principal value of largest size. A coupling is the size of eQVzz/h, for the isotope's tabulated quadrupole moment Q (Stone, IAEA, INDC(NDS)-0833, 2021). A site's number counts its element's sites in the structure's order.", "The remaining notes are on the crystal's structure and ground state.", "The gap in r²SCAN+rVV10 is typically 20 to 30% too narrow, by our tests."], "caution": "Some of these results are doubtful; see the notes after them.", "structure": {"cell": {"a": 17.304, "b": 6.592, "c": 11.683, "beta": 90.25}, "sites": [["Ba", "4e", 0.0731, 0.009, 0.341], ["Ba", "4e", 0.2517, 0.0487, 0.0226], ["Ba", "4e", 0.427, 0.5121, 0.1698], ["P", "4e", 0.1398, 0.5357, 0.1613], ["P", "4e", 0.3607, 0.0181, 0.3291], ["S", "4e", 0.0791, 0.7261, 0.5939], ["S", "4e", 0.0918, 0.2263, 0.5969], ["S", "4e", 0.1188, 0.5341, 0.333], ["S", "4e", 0.2502, 0.5628, 0.1058], ["S", "4e", 0.2499, 0.1077, 0.3021], ["S", "4e", 0.3822, 0.7467, 0.4059], ["S", "4e", 0.4147, 0.0099, 0.1729], ["S", "4e", 0.415, 0.2365, 0.4246]], "relaxed_in": "r²SCAN+rVV10", "starting_structure": "a calculated one from the Materials Project"}, "values": {"sites": {"Ba1": {"Vzz_1e21_V_per_m2": -4.9, "asymmetry": 0.81, "isotope": "137Ba", "quadrupole_coupling_size_MHz": 27.9, "highest_NQR_line_MHz": 15.4}, "Ba2": {"Vzz_1e21_V_per_m2": -3.1, "asymmetry": 0.81, "isotope": "137Ba", "quadrupole_coupling_size_MHz": 17.7, "highest_NQR_line_MHz": 9.76}, "Ba3": {"Vzz_1e21_V_per_m2": -3.27, "asymmetry": 0.39, "isotope": "137Ba", "quadrupole_coupling_size_MHz": 18.7, "highest_NQR_line_MHz": 9.57}, "P1": {"Vzz_1e21_V_per_m2": 0.57, "asymmetry": 0.79}, "P2": {"Vzz_1e21_V_per_m2": -0.65, "asymmetry": 0.87}, "S1": {"Vzz_1e21_V_per_m2": 17.2, "asymmetry": 0.06, "Vzz_axis": "towards a neighbouring P", "isotope": "33S", "quadrupole_coupling_size_MHz": 28.9, "highest_NQR_line_MHz": 14.5}, "S2": {"Vzz_1e21_V_per_m2": 17.1, "asymmetry": 0.03, "Vzz_axis": "towards a neighbouring P", "isotope": "33S", "quadrupole_coupling_size_MHz": 28.6, "highest_NQR_line_MHz": 14.3}, "S3": {"Vzz_1e21_V_per_m2": 18.0, "asymmetry": 0.04, "Vzz_axis": "towards a neighbouring P", "isotope": "33S", "quadrupole_coupling_size_MHz": 30.3, "highest_NQR_line_MHz": 15.1}, "S4": {"Vzz_1e21_V_per_m2": 18.6, "asymmetry": 0.11, "Vzz_axis": "towards a neighbouring P", "isotope": "33S", "quadrupole_coupling_size_MHz": 31.1, "highest_NQR_line_MHz": 15.6}, "S5": {"Vzz_1e21_V_per_m2": 18.5, "asymmetry": 0.08, "Vzz_axis": "towards a neighbouring P", "isotope": "33S", "quadrupole_coupling_size_MHz": 31.1, "highest_NQR_line_MHz": 15.6}, "S6": {"Vzz_1e21_V_per_m2": 18.1, "asymmetry": 0.05, "Vzz_axis": "towards a neighbouring P", "isotope": "33S", "quadrupole_coupling_size_MHz": 30.3, "highest_NQR_line_MHz": 15.2}, "S7": {"Vzz_1e21_V_per_m2": 17.1, "asymmetry": 0.04, "Vzz_axis": "towards a neighbouring P", "isotope": "33S", "quadrupole_coupling_size_MHz": 28.6, "highest_NQR_line_MHz": 14.3}, "S8": {"Vzz_1e21_V_per_m2": 17.1, "asymmetry": 0.07, "Vzz_axis": "towards a neighbouring P", "isotope": "33S", "quadrupole_coupling_size_MHz": 28.6, "highest_NQR_line_MHz": 14.3}}}, "ground_state": {"method": "r²SCAN+rVV10", "program": "dft", "energy_above_hull_meV_per_atom": 0, "magnetic_order": "none"}, "notes_on_the_results": {"notes": ["By Löwdin's projections, S4's p orbital along the axis of Vzz holds 1.19 electrons, and the two across it 1.73 each on average; S5's p orbital along the axis of Vzz holds 1.19 electrons, and the two across it 1.73 each on average; S6's p orbital along the axis of Vzz holds 1.18 electrons, and the two across it 1.72 each on average. These counts move charge from anions to cations, so they compare only between sites with like neighbours, and to about 0.03 electron. In our tests such counts followed large changes of a gradient, but not always those of about 10%.", "Where the asymmetry is near 1, Vzz's sign and axis say little."]}, "run_times": {"this_property": ["r²SCAN+rVV10 single point with electric field gradients (52 atoms, 36 k-points): 30 s on 16 vCPUs (AMD EPYC).", "r²SCAN+rVV10 single point (52 atoms, 36 k-points): 62 s on 16 vCPUs (AMD EPYC).", "Together these used 25 vCPU-minutes."]}}